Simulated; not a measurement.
{"title": "H* + H* → H₂(g), at two neighbouring top atoms (C–H and C–H) on H-covered 4H-SiC(000-1)", "sort": "recombinative desorption", "process": "epitaxy on 4H-SiC from the vapour, or its doping, pretreatment or contamination", "equation": "H* + H* → H₂(g)", "surface": "H-covered 4H-SiC(000-1): the face that ends in C. Each dangling bond bears H. The site is two neighbouring top atoms (C and C), which each bear H. In the equation, * marks a group on the surface.", "series": [{"series": "recombinative desorption, as the face changes (reaction: H* + H* → H₂(g); crystal: 4H-SiC; cover of the other sites: H)", "what_changes": "the face", "here": "(000-1), at two neighbouring top atoms (C–H and C–H)"}, {"series": "recombinative desorption, as the reaction changes (crystal: 4H-SiC; face: (000-1); cover of the other sites: H; site: two neighbouring top atoms)", "what_changes": "the reaction", "here": "H* + H* → H₂(g), at two neighbouring top atoms (C–H and C–H)"}, {"series": "recombinative desorption, as the crystal changes (reaction: H* + H* → H₂(g); face: (000-1); cover of the other sites: H; site: two neighbouring top atoms)", "what_changes": "the crystal", "here": "4H-SiC, at two neighbouring top atoms (C–H and C–H)"}], "method": {"slab": "The slab has 8 atomic layers, and was built at the bulk's r²SCAN+rVV10 lattice constants. Its lowest two layers are held, as is the underside's ending of H. The top's reconstruction and cover were chosen, and weren't tested against others. For this record DFT relaxed all but the 36 held atoms of the slab's 120 (Si₄₈C₄₈H₂₄), in a periodic cell of 10.65 by 10.65 Å at 120° (0.98 nm²) that is 25 Å high.", "dft": "Plane-wave PAW DFT in our DFT code, with a cutoff of 510 eV (around which the plane waves fade out), a 2×2 mesh of k-points shifted from Γ by 0.5 and 0.5 of a step, Gaussian smearing of 0.02 eV and a dipole correction. Each gas is one molecule in a box, at the same cutoff. Structures were converged on r²SCAN+rVV10's own forces, to 0.03 eV/Å unless a doubt says otherwise, by our optimiser, in which a learned potential only chooses the next point. Each energy is then a single point with a search for lower electronic states, magnetic ones included. The values in HSE06-D3(BJ), rev-vdW-DF2, RPBE and ωB97M-V are such single points on r²SCAN+rVV10's structures, and not those methods' own minima or saddles. RPBE has no dispersion term, so can put a state that dispersion binds, as it does a large adsorbed molecule, far too high.", "search": "Paths were searched with the potential PET-MAD (PET-MAD-S 1.6, learned from r²SCAN without spin), with D3(BJ) added. From 1 choice of reacting atoms it relaxed 95 poses with the bonds half made, tried to climb from 1 of them to saddles, and drove the bonds from 10 other starts, and found 10 paths, repeats included. 2 of the lowest paths were then tried in DFT. The record gives one that runs downhill from the gas if there is one, and otherwise the lowest, preferring those without side reactions. Each saddle has a negative curvature in DFT, and was followed down on both sides. A lower path, or another reaction altogether, may exist.", "zero_point_terms": "They are harmonic, from the vibrations of 9 atoms at and around the reacting bonds, with all the others held. Each is for r²SCAN+rVV10's own states, and needn't suit a method whose value is between others.", "warnings": "The optimiser's points go through the program's interface for dynamics, which can warn of a trajectory's energy whenever the search jumps to an unrelated structure. A real change of electronic state at a given structure shows against its single point, and is then listed as a doubt."}, "known_errors": ["This sort of step missed our check against measurements. Against 6 measured barriers to the desorption of H₂ from Si, Ge and diamond, and of HCl and HBr from Ge, with zero-point terms added and the lowest of our mechanisms for each, r²SCAN+rVV10 was off by 0.33 eV on average (15% of their mean size), and too high in 4. On the same structures the error was 0.34 eV (15%) in HSE06-D3(BJ), 0.43 eV (19%) in rev-vdW-DF2, 0.49 eV (21%) in RPBE. Of 8 differences over 0.3 eV between those cases, r²SCAN+rVV10 had the right sign in 8, and was off by 0.63 eV (39%) on average. Most of the references rest on desorption peaks with an assumed prefactor, and are uncertain by about 15%. The largest misses, on diamond, are each for one mechanism. ", "In 94 random steps of this kind, a second search with two to four times the tries found a path more than 0.1 eV lower, or one with no barrier, in 6, where barriers averaged 1.0 eV. Six slower ones hadn't ended, and neither search can find a mechanism that wasn't among its routes.", "On our structures, mostly of non-metals, VASP's single points repeated 133 of r²SCAN+rVV10's barriers to 0.008 eV on average (1% of their mean size), and 159 reaction energies to 0.012 eV (1%). A finer k-mesh moved such values by under 0.01 eV on average (under 1%), and by 0.17 eV at most.", "Energies are electronic ones, extrapolated to no smearing, with no zero-point, thermal or entropy terms and no spin–orbit coupling. They hold for this slab and coverage, and the slab's size wasn't varied for this case."], "doubts": ["Some of these results are doubtful; see the notes after them."], "reacting_bonds": {"site_and_mechanism": "the two groups join and leave", "bonds_to_form": ["H119–H120"], "bonds_to_break": ["C6–H119", "C1–H120"]}, "outcome": "One saddle was found on the path.", "values": [{"quantity": "barrier", "definition": "The energy of the saddle less that of the surface before the step.", "eV": {"r²SCAN+rVV10": 4.51, "HSE06-D3(BJ)": 4.72, "rev-vdW-DF2": 4.26, "RPBE": 4.35, "ωB97M-V": 5.13}, "agreement": "The slab's 4 methods with dispersion span 0.87 eV, or 19% of r²SCAN+rVV10's value.", "zero_point_term_to_add_eV": {"r²SCAN+rVV10": -0.28}}, {"quantity": "reverse barrier", "definition": "The energy of the saddle less that of the path's end.", "eV": {"r²SCAN+rVV10": 0.43, "HSE06-D3(BJ)": 0.42, "rev-vdW-DF2": 0.16, "RPBE": 0.39, "ωB97M-V": 0.57}, "agreement": "The slab's 4 methods with dispersion span 0.41 eV, or 95% of r²SCAN+rVV10's value.", "zero_point_term_to_add_eV": {"r²SCAN+rVV10": 0.0}}, {"quantity": "reaction energy", "definition": "The energy of the products apart less that of the surface before the step. It's negative where the step releases energy. The surface after is the lowest of 2 relaxed forms.", "eV": {"r²SCAN+rVV10": 4.14, "HSE06-D3(BJ)": 4.39, "rev-vdW-DF2": 4.18, "RPBE": 3.93, "ωB97M-V": 4.63}, "agreement": "The slab's 4 methods with dispersion agree on the sign, and span 0.49 eV, or 12% of r²SCAN+rVV10's value. RPBE, without dispersion, has the same sign as r²SCAN+rVV10.", "zero_point_term_to_add_eV": {"r²SCAN+rVV10": -0.32}}, {"quantity": "reaction energy before anything leaves", "definition": "The energy of the path's end less that of the surface before the step.", "eV": {"r²SCAN+rVV10": 4.08, "HSE06-D3(BJ)": 4.31, "rev-vdW-DF2": 4.11, "RPBE": 3.96, "ωB97M-V": 4.56}, "agreement": "The slab's 4 methods with dispersion agree on the sign, and span 0.48 eV, or 12% of r²SCAN+rVV10's value. RPBE, without dispersion, has the same sign as r²SCAN+rVV10.", "zero_point_term_to_add_eV": {"r²SCAN+rVV10": -0.28}}, {"quantity": "desorption energy of what leaves", "definition": "The energy of the products apart less that of the path's end. It includes the surface's relaxation afterwards, and no barrier to it was searched for.", "eV": {"r²SCAN+rVV10": 0.06, "HSE06-D3(BJ)": 0.09, "rev-vdW-DF2": 0.07, "RPBE": -0.03, "ωB97M-V": 0.07}, "agreement": "The slab's 4 methods with dispersion agree on the sign, and span 0.03 eV.", "zero_point_term_to_add_eV": {"r²SCAN+rVV10": -0.04}}], "rate_constants": {"about": "log₁₀ of rates in s⁻¹ over one saddle at one site, by harmonic transition-state theory. Each takes its method's energies, and r²SCAN+rVV10's quantum vibrations of the atoms that the zero-point terms cover, with those under 50 cm⁻¹ raised to that. The spread is that of the methods with dispersion. It isn't the whole error, since tunnelling, other paths, anharmonic motion and the other atoms' entropy are left out. None is given where a barrier is too low for the theory, or from a molecule that the method binds by under 3kT. They haven't been checked against measurements, and aren't rates of growth or etching.", "tables": [{"of": "From the surface before the step over the saddle.", "rates": [{"celsius": 1100, "log10_per_second": {"r²SCAN+rVV10": -1.5, "HSE06-D3(BJ)": -2.3, "rev-vdW-DF2": -0.6, "RPBE": -0.9, "ωB97M-V": -3.8}, "spread_in_decades": 3.2}, {"celsius": 1350, "log10_per_second": {"r²SCAN+rVV10": 1.0, "HSE06-D3(BJ)": 0.3, "rev-vdW-DF2": 1.7, "RPBE": 1.5, "ωB97M-V": -1.0}, "spread_in_decades": 2.7}, {"celsius": 1600, "log10_per_second": {"r²SCAN+rVV10": 2.8, "HSE06-D3(BJ)": 2.2, "rev-vdW-DF2": 3.5, "RPBE": 3.2, "ωB97M-V": 1.1}, "spread_in_decades": 2.4}]}]}, "states": {"about": "All of these are r²SCAN+rVV10's, unless a key names another method. An atom's number is its place in the cell, and a bonded neighbour is any atom within about 1.3 times the sum of the covalent radii, which at a saddle can be a mere contact. Energies count from the surface before the step, with any arriving gas far away. An imaginary wavenumber is from DFT's curvature along a direction that the optimiser's model gave, so its size is a lower limit. Stiff vibrations are the harmonic ones above 1300 cm⁻¹, of the atoms around the reacting bonds alone. Atoms' moments are Hirshfeld's. A slab's gap and edges are those of the whole thin slab at its k-points, surface states and underside included, so they aren't the material's own. Those points omit Γ, so they can overstate even the slab's gap, and serve only to compare states. Where a molecule has no bound empty level, its LUMO is a state of its box. The dipole is the whole cell's, and is positive where its positive end is on top.", "in_order": [{"state": "the surface before the step", "is": "a minimum", "energy_eV": 0.0, "lengths_Å": {"H119–H120": 3.07, "C6–H119": 1.1, "C1–H120": 1.1}, "stiff_vibrations_per_cm": [2989, 2990], "bonded_neighbours_Å": {"C1": "H120 1.10, Si23 1.87, Si13 1.87, Si16 1.87", "C6": "H119 1.10, Si20 1.87, Si17 1.87, Si16 1.87", "H119": "C6 1.10", "H120": "C1 1.10"}, "bader_charges_e": {"C1": -2.19, "C6": -2.19, "H119": 0.0, "H120": 0.0}, "gap_eV": {"r²SCAN+rVV10": 3.24, "HSE06-D3(BJ)": 3.81}, "band_edges_from_the_vacuum_eV": {"r²SCAN+rVV10": {"highest_filled": -4.17, "lowest_empty": -0.93}, "HSE06-D3(BJ)": {"highest_filled": -4.54, "lowest_empty": -0.73}}, "dipole_e_Å": 1.12}, {"state": "the path's start", "is": "a minimum", "energy_eV": 0.0, "lengths_Å": {"H119–H120": 3.08, "C6–H119": 1.1, "C1–H120": 1.1}}, {"state": "the saddle", "is": "a saddle", "energy_eV": 4.51, "lengths_Å": {"H119–H120": 0.85, "C6–H119": 1.85, "C1–H120": 1.86}, "angles_deg": {"C6–H119–H120": 126, "C1–H120–H119": 126}, "imaginary_wavenumber_per_cm": 1118, "stiff_vibrations_per_cm": [2374], "bonded_neighbours_Å": {"C1": "Si16 1.84, Si13 1.85, Si23 1.85", "C6": "Si16 1.84, Si17 1.85, Si20 1.85", "H119": "H120 0.85", "H120": "H119 0.85"}, "bader_charges_e": {"C1": -2.3, "C6": -2.3, "H119": 0.0, "H120": -0.01}, "moments_muB": {"cell": 0.0, "C1": 0.38, "C6": -0.38}, "gap_eV": {"r²SCAN+rVV10": 1.37, "HSE06-D3(BJ)": 2.02}, "dipole_e_Å": 0.97}, {"state": "the path's end", "is": "a minimum", "energy_eV": 4.08, "lengths_Å": {"H119–H120": 0.75, "C6–H119": 2.67, "C1–H120": 3.84}, "stiff_vibrations_per_cm": [4338], "bonded_neighbours_Å": {"C1": "Si16 1.84, Si23 1.84, Si13 1.84", "C6": "Si16 1.84, Si20 1.84, Si17 1.84", "H119": "H120 0.75", "H120": "H119 0.75"}, "bader_charges_e": {"C1": -2.31, "C6": -2.31, "H119": 0.01, "H120": -0.02}, "moments_muB": {"cell": 2.0, "C1": 0.59, "C6": 0.58}, "gap_eV": {"r²SCAN+rVV10": 1.27, "HSE06-D3(BJ)": 1.91}, "dipole_e_Å": 0.98}, {"state": "the surface after the step", "is": "a minimum", "bonded_neighbours_Å": {"C1": "Si16 1.84, Si23 1.84, Si13 1.84", "C6": "Si16 1.84, Si20 1.84, Si17 1.84"}, "bader_charges_e": {"C1": -2.32, "C6": -2.32}, "moments_muB": {"cell": 2.0, "C1": 0.59, "C6": 0.59, "Si16": 0.11}, "gap_eV": {"r²SCAN+rVV10": 1.25, "HSE06-D3(BJ)": 1.88}, "band_edges_from_the_vacuum_eV": {"r²SCAN+rVV10": {"highest_filled": -4.38, "lowest_empty": -3.13}, "HSE06-D3(BJ)": {"highest_filled": -4.74, "lowest_empty": -2.85}}, "dipole_e_Å": 1.0}, {"state": "the leaving gas", "is": "a molecule of H₂", "lengths_Å": {"H119–H120": 0.74}, "stiff_vibrations_per_cm": [4429], "bonded_neighbours_Å": {"H119": "H120 0.74", "H120": "H119 0.74"}, "bader_charges_e": {"H119": 0.0, "H120": 0.0}, "homo_lumo_gap_eV": {"r²SCAN+rVV10": 10.91, "HSE06-D3(BJ)": 11.49}}]}, "structures": {"about": "Positions in Å of the reacting groups and the atoms that hold them, with the vacuum along +z. The slab is periodic in its plane, so two bonded atoms may be printed a cell apart. The minima and saddles are r²SCAN+rVV10's.", "the path's start": "C1 3.55 0.00 15.64; C6 3.55 3.08 15.64; Si13 1.78 0.00 15.05; Si16 4.44 1.54 15.05; Si17 1.78 3.07 15.05; Si20 4.44 4.61 15.05; Si23 4.44 -1.54 15.05; H119 3.55 3.08 16.74; H120 3.55 0.00 16.74", "the saddle": "C1 3.55 0.02 15.52; C6 3.55 3.05 15.52; Si13 1.77 0.01 15.05; Si16 4.46 1.54 15.00; Si17 1.77 3.07 15.05; Si20 4.44 4.62 15.08; Si23 4.44 -1.54 15.08; H119 3.46 1.97 17.02; H120 3.46 1.12 17.02", "the path's end": "C1 3.55 -0.01 15.49; C6 3.55 3.08 15.49; Si13 1.76 0.00 15.05; Si16 4.45 1.53 15.06; Si17 1.76 3.07 15.05; Si20 4.45 4.63 15.05; Si23 4.45 -1.55 15.05; H119 3.43 2.42 18.07; H120 3.44 2.06 18.73"}, "notes_on_the_results": {"doubts": ["The total spin changes between the saddle and the path's end. The crossing between the spin states wasn't calculated, and may lie higher or slow the step.", "The program warned of the electronic state or energy of the path's end (changed order)."]}, "run_times": ["relaxations with the learned potential PET-MAD and D3(BJ) (120 atoms): 24 s on 8 vCPUs (Intel Xeon).", "search for the step's paths with the learned potential PET-MAD and D3(BJ) (120 atoms): 380 s on 16 vCPUs (AMD EPYC).", "r²SCAN+rVV10 relaxation in our DFT code, with the learned potential PET-MAD choosing the steps, 4 runs (118 to 120 atoms): 33 to 102 s each on 16 vCPUs (AMD EPYC).", "r²SCAN+rVV10 single point in our DFT code, with a search for lower electronic states, 10 runs (118 to 120 atoms): 59 to 165 s each on 16 vCPUs (AMD EPYC).", "r²SCAN+rVV10 search for saddles and their ends in our DFT code, with the learned potential PET-MAD choosing the steps, 2 runs (120 atoms): 1,030 to 1,385 s each on 16 vCPUs (AMD EPYC).", "r²SCAN+rVV10 relaxation of a molecule in our DFT code, with the learned potential PET-MAD choosing the steps (2 atoms): 23 s on 8 vCPUs (Intel Xeon).", "r²SCAN+rVV10 single point of a molecule in our DFT code, with a search for lower electronic states (2 atoms): 23 s on 8 vCPUs (AMD EPYC).", "rev-vdW-DF2 single point of a molecule in our DFT code, with a search for lower electronic states (2 atoms): 53 s on 8 vCPUs (Intel Xeon).", "RPBE single point of a molecule in our DFT code, with a search for lower electronic states (2 atoms): 29 s on 8 vCPUs (Intel Xeon).", "HSE06-D3(BJ) single point of a molecule in our DFT code, with a search for lower electronic states (2 atoms): 54 s on 8 vCPUs (Intel Xeon).", "ωB97M-V single point of a molecule in our DFT code, with a search for lower electronic states (2 atoms): 115 s on 8 vCPUs (Intel Xeon).", "rev-vdW-DF2 single point in our DFT code, with a search for lower electronic states (120 atoms): 34 s on 16 vCPUs (AMD EPYC).", "RPBE single point in our DFT code, with a search for lower electronic states (120 atoms): 32 s on 16 vCPUs (AMD EPYC).", "HSE06-D3(BJ) single point in our DFT code, with a search for lower electronic states (120 atoms): 14 s on one H200.", "ωB97M-V single point in our DFT code, with a search for lower electronic states (120 atoms): 29 s on one H200.", "rev-vdW-DF2 single points on 3 structures in our DFT code, with a search for lower electronic states (120 atoms): 807 s on 16 vCPUs (AMD EPYC).", "RPBE single points on 3 structures in our DFT code, with a search for lower electronic states (120 atoms): 268 s on 16 vCPUs (AMD EPYC).", "HSE06-D3(BJ) single points on 3 structures in our DFT code, with a search for lower electronic states (120 atoms): 11,079 s on 16 vCPUs (Intel Xeon).", "ωB97M-V single points on 3 structures in our DFT code, with a search for lower electronic states (120 atoms): 10,287 s on 16 vCPUs (Intel Xeon).", "r²SCAN+rVV10 force constants by finite differences in our DFT code, 4 runs (118 to 120 atoms): 307 to 3,086 s each on 16 vCPUs (AMD EPYC, Intel Xeon).", "r²SCAN+rVV10 force constants by finite differences in our DFT code (2 atoms): 47 s on 8 vCPUs (Intel Xeon)."]}